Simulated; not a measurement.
{"what": "the Ti 2p and O 1s XPS lines at a defect", "defect": "Ti in place of Hf", "place": "3.2 Å from the electrode's outer plane at interface 1, in the monoclinic HfO₂", "stack": "monoclinic HfO₂(010) between TiN(001) electrodes with 3.7 more O per nm²", "series": ["XPS lines: Impurities in place of the oxide's cation at interface 1, in a stack of monoclinic HfO₂(010) between TiN(001) electrodes with 3.7 more O per nm², by the element", "XPS lines: Ti in place of the oxide's cation at the interface, for monoclinic HfO₂ between electrodes, by the electrode"], "model": "The clean cell has 296 atoms and an area of 107 Å², with sides of 10.6 and 10.7 Å. It repeats the electrode and the oxide with no vacuum, so it's a shorted capacitor with two interfaces, whose outer planes of metal are 21.8 Å apart. The electrode is 5 atomic planes of rock-salt TiN(001). It's strained by +2.5% and −3.0% in the plane, to fit the oxide, which has r²SCAN's lattice. The oxide has 4 O atoms beyond its formula for each interface. From interface 1 to 2, its planes of 8 cations have 12, 16, 16, 16, 16, 16, 16 and 12 O atoms before, between and after them. The learned potential PET-MAD annealed its faces from 2200 K, with springs that kept the electrode whole and the layers from mixing. r²SCAN took the lowest of 3 such stacks, tried 14 local disturbances on it (none of the last round lowered it by over 0.06 eV), and relaxed its atoms and period. It is one model, and a real interface has many structures. ", "method": "XPS binding energies by ΔSCF in VASP 6.6.1, with plane waves to 420 eV and PAW potentials, in the meta-GGA r²SCAN, the meta-GGA LAK and the GGA PBEsol, each self-consistent. A binding energy is the total energy with one core electron taken from one atom, less the ground state's, with the atoms held. The valence electrons relax about the hole. The hole is spherical and has no spin, and the other core electrons are frozen, so there are no multiplets, spin–orbit splittings, satellites or widths. The structures were relaxed beforehand in our DFT code's r²SCAN. The runs have the one k-point (¼, ¼, 0), 0.2 eV of Gaussian smearing and no spin. The electron goes to the Fermi level, so the cell stays neutral. The hole's periodic images are removed by this study's own model of a Gaussian charge between grounded plates, with the oxide's calculated optical permittivity. The metal's electrons screen the hole, partly on its own atom, whose gain is counted in the bands within about 1 eV of the Fermi level. Holes are made only in the metal and within about 5.5 Å of it, since in so small a cell a further one and its images can pull the oxide's conduction band down to the Fermi level. The defect has the lowest form that a search found near its site, from starts that were built by rule or proposed by learned potentials. It's named as it was built, and its bonds show what it became. Only a few of the added and near atoms have a hole. Most near ones were picked for a bond to an added atom or for the largest change of their potential in our DFT code, so they aren't typical. The Fermi level sets its charge. Its own images are removed by that model too, with the static permittivity and a charge that is fitted to the far atoms' levels. The PAW files are Hf_sv_GW, N, O and Ti_sv. Where mixing didn't settle, a run went on by direct minimisation, and any error from FEXCP is that first try's.", "known_errors": "Against measurements, this study's HSE06 values (r²SCAN's at metals) were off on average by 0.32 eV (28.4%) in 55 shifts of atoms at interfaces or defects (with the right sign in 50 of the 51 of 0.3 eV or more), 0.33 eV (12.1%) in 16 shifts between layers (with the right sign in 16 of the 16 of 0.3 eV or more) and 0.42 eV (42% of a typical shift of 1 eV) in 38 lines counted from another element's or from a metal's Fermi level. Our marks are 25% with nine right signs in ten for each of the first two groups, and 0.5 eV for the third. By those, the first misses. Without GeO₂'s values, whose miss led us to change Ge's PAW file, the first group was 0.29 eV (26.6%) off, and the first misses. 49 more measured values have no calculated one. A measured peak's assignment to a bonding is itself often inferred, and some were measured on another shell, as Ga's and Ge's 3d. Of the shifts in the first two groups, O's 12 were 0.50 eV (32.1%) off. As a test of the frozen core, HSE06's shifts between gas molecules were set against all-electron ΔSCF in PySCF: Ti 2p was, in one shift, 0.29 eV (7%) too large; O 1s was, on average over 15 shifts, 0.02 eV (1%) off. The oxide's binding energies include this model's interface dipole, and are probably too high: against 18 measurements, such stacks' barriers for electrons in our DFT code's HSE06 were 0.8 eV off on average (25%) with oxidised interfaces and 1.3 eV (42%) with stoichiometric ones, mostly too low. In r²SCAN, in two stacks on Ru, a 4 × 4 mesh of k-points lowered the metal's line by 0.12 to 0.13 eV, which can be most of a metal atom's shift, and six of the oxide's by up to 0.06 eV (6% of a shift of 1 eV). In four stacks, twice the area moved eight of the oxide's lines by −0.07 to +0.12 eV. It raised most those whose hole draws part of an electron into the oxide, as happens where the barrier is low. ", "notes": ["A hole within 3.5 Å of the metal can take much of an electron from it. Its value is then that of this well-screened state, which lies up to about 1 eV under the poorly screened one, may hold only part of the line's intensity, and doesn't count in a mean line. That is so in r²SCAN, LAK and PBEsol for Ti297 with the defect."], "conventions": "A shift is positive where the binding energy is higher, and counts from a layer's mean line in the clean stack: Ti 2p from that of the electrode and O 1s from that of the monoclinic HfO₂(010). A mean line is that of the layer's regular inner atoms, with their mean initial state and the mean screening of up to three of them. In the oxide they are those 3 to 5.5 Å from the metal, which screens them more than it would a thick film, and so unevenly that this zero is uncertain by a few tenths of an eV. A shift's initial-state part is that of the core's Kohn–Sham level in the ground state, and its final-state part is the rest, which comes from how the hole is screened. Each binding energy is calculated as a difference from the same line in a gas, and put on an absolute scale by the measured Ti 2p₃/₂ at 465.4 eV in TiCl₄ (as given in Kahk, Faraday Discuss., 236, 364, 2022) and O 1s at 539.9 eV in H₂O (as given in Huang, J. Chem. Theory Comput., 20, 7990, 2024). A shift uses no measured value. Bader charges are our DFT code's, in r²SCAN, without the hole. Atoms keep their numbers in the clean stack. A depth counts from the plane that divides two layers, which an interface's own atoms can lie on either side of. Added atoms follow the last. A change is an atom's binding energy with the defect, less its own in the clean stack. Places in Å count from the defect's centre, with z across the layers.", "mean_lines_of_the_clean_stack": [{"line": "Ti 2p", "layer": "electrode", "inner_atoms": 12, "of_which_a_hole_counts_in_the_mean": 1, "shift_eV": "the zero", "Ti 2p₃/₂ binding energy from the Fermi level, eV": {"r²SCAN": 454.97, "LAK": 454.84, "PBEsol": 455.43}, "standard_deviation_of_their_initial_state_shifts_in_PBEsol_eV": 0.02}, {"line": "O 1s", "layer": "monoclinic HfO₂(010)", "inner_atoms": 32, "of_which_a_hole_counts_in_the_mean": 3, "shift_eV": "the zero", "O 1s binding energy from the Fermi level, eV": {"r²SCAN": 530.87, "LAK": 530.89, "PBEsol": 530.91}, "standard_deviation_of_their_initial_state_shifts_in_PBEsol_eV": 0.19, "part of the line that is screening by the other layers, in the continuum model, eV": -0.27}], "the_same_atoms_in_the_clean_stack": [{"atom": "O143", "place": "4.3 Å into the monoclinic HfO₂(010) from the electrode's outer plane at interface 1", "bonds_angstrom": {"Hf153": 2.154, "Hf133": 2.162, "Hf131": 2.251, "Hf159": 2.404}, "bader_charge": -1.39, "O 1s shift, eV": {"r²SCAN": 0.25, "LAK": 0.26, "PBEsol": 0.24}, "parts_of_PBEsol's_shift_eV": {"initial_state": 0.31, "final_state": -0.07}, "O 1s binding energy from the Fermi level, eV": {"r²SCAN": 531.13, "LAK": 531.15, "PBEsol": 531.15}, "its_gain_of_electrons_with_the_hole_in_r²SCAN": 0.0}, {"atom": "O127", "place": "1.9 Å into the monoclinic HfO₂(010) from the electrode's outer plane at interface 1", "bonds_angstrom": {"Ti105": 1.952, "Hf135": 2.011, "Hf131": 2.173}, "bond_angles_degrees": [103, 127, 129], "bader_charge": -1.31, "O 1s shift, eV": {"r²SCAN": -0.5, "LAK": -0.49, "PBEsol": -0.48}, "parts_of_PBEsol's_shift_eV": {"initial_state": -0.08, "final_state": -0.4}, "O 1s binding energy from the Fermi level, eV": {"r²SCAN": 530.38, "LAK": 530.4, "PBEsol": 530.43}, "its_gain_of_electrons_with_the_hole_in_r²SCAN": -0.01}], "with_the_defect": [{"place": "3.2 Å into the monoclinic HfO₂(010) from the electrode's outer plane at interface 1", "new_bonds_angstrom": {"O121–Ti297": 1.77, "O126–Ti297": 2.05, "O127–Ti297": 2.65, "Hf129–O292": 2.81, "O139–Ti297": 1.87, "O143–Ti297": 1.92, "O147–Ti297": 2.12}, "broken_bonds_angstrom": {"Hf130–O149": 3.1}, "atoms_with_a_hole": [{"atom": "Ti297", "which": "added", "place": "3.2 Å into the monoclinic HfO₂(010) from the electrode's outer plane at interface 1", "bonds_angstrom": {"O121": 1.774, "O139": 1.87, "O143": 1.916, "O126": 2.046, "O147": 2.119, "O127": 2.651}, "bader_charge": 2.32, "Ti 2p shift, eV": {"r²SCAN": 1.84, "LAK": 1.89, "PBEsol": 1.58}, "parts_of_PBEsol's_shift_eV": {"initial_state": 1.47, "final_state": 0.11}, "Ti 2p₃/₂ binding energy from the Fermi level, eV": {"r²SCAN": 456.8, "LAK": 456.72, "PBEsol": 457.01}, "its_gain_of_electrons_with_the_hole_in_r²SCAN": 1.11}, {"atom": "O143", "which": "bonded to the added Ti", "place": "4.2 Å into the monoclinic HfO₂(010) from the electrode's outer plane at interface 1", "bonds_angstrom": {"Ti297": 1.916, "Hf153": 2.193, "Hf133": 2.255, "Hf159": 2.43}, "bader_charge": -1.32, "O 1s shift, eV": {"r²SCAN": 0.31, "LAK": 0.31, "PBEsol": 0.3}, "parts_of_PBEsol's_shift_eV": {"initial_state": 0.64, "final_state": -0.34}, "O 1s binding energy from the Fermi level, eV": {"r²SCAN": 531.19, "LAK": 531.2, "PBEsol": 531.2}, "its_gain_of_electrons_with_the_hole_in_r²SCAN": 0.0, "change_eV": {"r²SCAN": 0.06, "LAK": 0.05, "PBEsol": 0.06}, "parts_of_PBEsol's_change_eV": {"initial_state": 0.33, "final_state": -0.27}}, {"atom": "O127", "which": "bonded to the added Ti", "place": "1.8 Å into the monoclinic HfO₂(010) from the electrode's outer plane at interface 1", "bonds_angstrom": {"Ti105": 1.801, "Hf135": 1.961, "Ti297": 2.651}, "bond_angles_degrees": [96, 128, 135], "bader_charge": -1.21, "O 1s shift, eV": {"r²SCAN": -1.05, "LAK": -1.05, "PBEsol": -1.02}, "parts_of_PBEsol's_shift_eV": {"initial_state": -0.36, "final_state": -0.66}, "O 1s binding energy from the Fermi level, eV": {"r²SCAN": 529.82, "LAK": 529.84, "PBEsol": 529.89}, "its_gain_of_electrons_with_the_hole_in_r²SCAN": 0.0, "change_eV": {"r²SCAN": -0.56, "LAK": -0.57, "PBEsol": -0.54}, "parts_of_PBEsol's_change_eV": {"initial_state": -0.28, "final_state": -0.26}}], "near_atoms_angstrom": {"Ti297": [0.0, 0.0, 0.0], "O121": [1.18, -0.54, -1.21], "O139": [-0.24, -1.57, 0.99], "O143": [1.23, 1.0, 1.07], "O126": [-0.81, 1.52, -1.1], "O147": [-1.42, 0.87, 1.31], "O127": [-1.25, -1.93, -1.31], "O151": [2.46, -1.54, 1.49], "Hf153": [0.02, 2.28, 2.38], "Ti104": [1.18, -0.68, -3.07], "Hf134": [-2.57, 2.19, -0.04], "N98": [-0.95, -0.23, -3.3], "Hf135": [-1.87, -2.9, 0.29], "O122": [-3.31, 0.32, -1.07], "Ti115": [-0.64, 1.75, -3.06], "O138": [-1.0, 3.32, 1.01], "O152": [-2.81, -1.67, 1.54]}, "PBEsol's initial-state changes of the near atoms' lines, with no hole, eV": {"O121 1s": 0.2, "O139 1s": 0.19, "O143 1s": 0.33, "O126 1s": 0.09, "O147 1s": -0.03, "O127 1s": -0.28, "O151 1s": 0.05, "Hf153 4f": 0.0, "Ti104 2p": 0.06, "Hf134 4f": 0.05, "N98 1s": -0.14, "Hf135 4f": -0.09, "O122 1s": -0.04, "Ti115 2p": 0.04, "O138 1s": 0.05, "O152 1s": 0.0}}], "agreement_of_the_functionals_on_the_changes": {"margin": 0.1, "all methods": {"on_each_atom's_sign": {"agree": 1, "disagree": 0, "too_close_to_tell": 1}, "on_each_pair's_order": {"agree": 1, "disagree": 0}}, "LAK against r²SCAN": {"on_each_atom's_sign": {"agree": 1, "disagree": 0, "too_close_to_tell": 1}, "on_each_pair's_order": {"agree": 1, "disagree": 0}, "mean_difference": -0.01, "mean_absolute_difference_as_percent_of_the_mean_size": 3.2, "mean_absolute_difference_in_changes_between_atoms_as_percent_of_their_mean_size": 0.0}, "PBEsol against r²SCAN": {"on_each_atom's_sign": {"agree": 1, "disagree": 0, "too_close_to_tell": 1}, "on_each_pair's_order": {"agree": 1, "disagree": 0}, "mean_difference": 0.01, "mean_absolute_difference_as_percent_of_the_mean_size": 3.2, "mean_absolute_difference_in_changes_between_atoms_as_percent_of_their_mean_size": 3.2}}, "median minutes for one hole on 32 CPUs, with each functional starting from the last one's orbitals": {"PBEsol": 11.2, "r²SCAN": 9.7, "LAK": 16.6}, "run_times": ["single points of the ground state in VASP, in PBEsol, then r²SCAN, then LAK, 2 runs (296 atoms): 2,881 to 3,055 s each on 32 vCPUs (AMD EPYC).", "single points with a core hole in VASP, in PBEsol, then r²SCAN, then LAK, 9 runs (296 atoms): 1,649 to 4,457 s each on 32 vCPUs (AMD EPYC, Intel Xeon)."]}